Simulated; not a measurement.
{"formula": "Sr6Te3Se2S", "space_group": "C2/m", "property": "phonon spectrum", "method": {"name": "harmonic phonons by finite displacements in r²SCAN+rVV10", "program": "The DFT code for the forces and phonopy 4.13 for the interpolation, with our own scripts for the force constants and sums", "known_error": "In our tests of r²SCAN on insulators without moments, the highest optical frequency at Γ, without any longitudinal shift, was typically 1.3% from the measured one (91 crystals) and the entropy at 298 K 1.2% (62), with nine in ten within about 6 and 4%, but one soft polar mode was 30% too low."}, "notes": ["The force constants are from frozen waves at 6 distinct wavevectors, on a superlattice that is at least 9 Å across. One 10.5 Å across wasn't run, since it might have passed our limits on one calculation's memory, time or number of runs.", "The LO–TO splitting is from Born charges and ε∞ found by perturbation theory with r²SCAN.", "The optical frequencies at Γ are without the shift of the longitudinal modes.", "On a superlattice under 10 Å across the displacements may be off by 5% or more, since it has few of the long waves on which they rest.", "The sums over the modes are given whether or not the crystal survives to each temperature, and leave out anharmonicity and thermal expansion.", "An instability between the calculated wavevectors could be missed, as could a weak one to a uniform strain.", "The Debye temperature is that of a Debye spectrum with the same mean frequency, and can lie far from the usual one, which rests on the sound waves.", "The dispersion's lines are in the reciprocal axes of the conventional cell, and run from Γ up to the wave that doubles the primitive cell. A point with * is interpolated, which is least sure for the lowest branches, and can make a real mode imaginary. At ζ = 0 the longitudinal modes have their shift for that direction. On a superlattice under 10 Å across, a low mode with * can be off by half or more, as one was in our test of HfVGe.", "Wavevectors q are in the reciprocal axes of the conventional cell.", "The values leave out spin–orbit coupling.", "The remaining notes are on the crystal's structure and ground state.", "The gap in r²SCAN+rVV10 is typically 20 to 30% too narrow, by our tests.", "With spin–orbit coupling a gap in r²SCAN+rVV10 is usually too narrow, so it needn't be nearer the real one than the gap without."], "values": {"has_imaginary_modes": false, "highest_frequency_cm-1": 219, "optical_frequencies_at_gamma_cm-1": [51, 52, 54, 54, 70, 72, 91, 100, 101, 103, 104, 104, 107, 111, 118, 119, 123, 123, 127, 127, 130, 132, 134, 137, 138, 138, 138, 147, 156, 161, 162, 185, 192], "highest_longitudinal_frequency_at_gamma_cm-1": 219, "frequencies_at_zone_boundary_cm-1": {"q = (1, 0, 0)": [33, 33, 33, 33, 59, 60, 68, 70, 80, 83, 87, 91, 100, 100, 102, 106, 107, 110, 113, 119, 120, 126, 130, 136, 137, 138, 138, 139, 146, 155, 156, 161, 162, 168, 187, 214], "q = (0, 0, 1/2)": [40, 41, 50, 54, 64, 69, 71, 73, 74, 76, 84, 88, 88, 91, 102, 112, 113, 114, 116, 118, 125, 125, 126, 131, 132, 132, 135, 137, 148, 148, 159, 161, 162, 179, 192, 215], "q = (1, 0, 1/2)": [53, 54, 60, 62, 64, 64, 71, 73, 76, 81, 82, 83, 86, 90, 95, 99, 106, 113, 113, 116, 124, 125, 125, 129, 132, 132, 138, 140, 143, 150, 156, 161, 172, 178, 206, 215], "q = (1/2, 1/2, 0)": [59, 60, 68, 69, 71, 72, 82, 82, 86, 92, 97, 99, 101, 102, 103, 108, 110, 111, 120, 122, 124, 126, 129, 131, 133, 138, 142, 142, 144, 144, 150, 156, 163, 170, 182, 198], "q = (1/2, 1/2, 1/2)": [63, 64, 65, 69, 73, 77, 80, 82, 87, 91, 96, 100, 101, 103, 107, 115, 115, 115, 118, 123, 126, 128, 132, 133, 135, 135, 138, 140, 144, 144, 145, 148, 152, 170, 182, 196]}, "dispersion_cm-1": {"(ζ, 0, 0)": {"ζ = 0": [0, 0, 0, 51, 52, 54, 54, 70, 72, 91, 100, 101, 103, 104, 105, 107, 111, 118, 120, 123, 124, 127, 128, 130, 132, 137, 138, 138, 138, 146, 156, 161, 163, 165, 187, 218], "ζ = 1/2*": [18, 18, 39, 44, 45, 58, 58, 67, 82, 89, 91, 101, 102, 104, 105, 107, 108, 110, 113, 119, 120, 125, 132, 135, 137, 138, 138, 140, 142, 148, 156, 161, 161, 168, 187, 216], "ζ = 1": [33, 33, 33, 33, 59, 60, 68, 70, 80, 83, 87, 91, 100, 100, 102, 106, 107, 110, 113, 119, 120, 126, 130, 136, 137, 138, 138, 139, 146, 155, 156, 161, 162, 168, 187, 214]}, "(0, ζ, 0)": {"ζ = 0": [0, 0, 0, 51, 52, 54, 54, 70, 72, 91, 100, 101, 103, 104, 105, 107, 114, 118, 119, 123, 123, 127, 127, 130, 132, 134, 138, 138, 138, 147, 150, 156, 163, 185, 192, 205], "ζ = 1/2*": [62, 63, 65, 66, 69, 77, 78, 85, 85, 90, 92, 96, 102, 103, 109, 109, 112, 116, 119, 120, 122, 122, 128, 130, 137, 139, 142, 142, 143, 145, 149, 156, 162, 170, 183, 198], "ζ = 1": [33, 33, 33, 33, 59, 60, 68, 70, 80, 83, 87, 91, 100, 100, 102, 106, 107, 110, 113, 119, 120, 126, 130, 136, 137, 138, 138, 139, 146, 155, 156, 161, 162, 168, 187, 214]}, "(0, 0, ζ)": {"ζ = 0": [0, 0, 0, 51, 52, 54, 54, 70, 72, 91, 100, 101, 103, 104, 105, 107, 111, 118, 120, 123, 125, 127, 129, 130, 132, 134, 137, 138, 138, 146, 156, 161, 163, 169, 190, 215], "ζ = 1/4*": [20, 28, 38, 57, 57, 58, 62, 65, 80, 82, 87, 94, 96, 102, 108, 111, 116, 117, 119, 119, 120, 121, 129, 130, 134, 135, 136, 136, 144, 148, 155, 161, 163, 175, 191, 215], "ζ = 1/2": [40, 41, 50, 54, 64, 69, 71, 73, 74, 76, 84, 88, 88, 91, 102, 112, 113, 114, 116, 118, 125, 125, 126, 131, 132, 132, 135, 137, 148, 148, 159, 161, 162, 179, 192, 215]}}, "density_of_states": {"bin_width_cm-1": 20, "percent_of_modes": [0, 1, 6, 15, 14, 18, 21, 15, 4, 5, 1]}, "mean_frequency_cm-1": 114, "mean_frequency_by_element_cm-1": {"Sr": 112, "Te": 96, "Se": 118, "S": 176}, "debye_temperature_of_the_mean_frequency_K": 219, "widest_gap_cm-1": 0, "zero_point_energy_meV_per_atom": 21.3, "vibrational_free_energy_meV_per_atom": {"50 K": 20, "100 K": 14, "200 K": -12, "298 K": -50, "600 K": -210, "1000 K": -483}, "vibrational_entropy_J_per_K_mol_atoms": {"50 K": 5.9, "100 K": 17.0, "200 K": 32.2, "298 K": 41.7, "600 K": 58.9, "1000 K": 71.6}, "isochoric_heat_capacity_J_per_K_mol_atoms": {"50 K": 11.5, "100 K": 19.8, "200 K": 23.5, "298 K": 24.3, "600 K": 24.8, "1000 K": 24.9}, "isochoric_specific_heat_at_298_K_J_per_g_K": 0.265, "mean_on_site_force_constant_N_per_m": {"Sr": 71, "Te": 77, "Se": 69, "S": 60}, "rms_displacement_along_one_axis_at_298_K_Å": {"Sr": 0.102, "Te": 0.099, "Se": 0.098, "S": 0.102}, "rms_displacement_along_one_axis_at_0_K_Å": {"Sr": 0.044, "Te": 0.04, "Se": 0.045, "S": 0.057}, "rms_displacement_by_axis_at_298_K_Å": {"Sr": {"a": 0.102, "b": 0.101, "c": 0.102}, "Te": {"a": 0.098, "b": 0.1, "c": 0.098}, "Se": {"a": 0.099, "b": 0.098, "c": 0.099}, "S": {"a": 0.101, "b": 0.103, "c": 0.104}}}, "structure": {"cell": {"a": 19.791, "b": 4.529, "c": 9.09, "beta": 103.54}, "sites": [["Sr", "4i", 0.1604, 0, 0.5901], ["Sr", "4i", 0.1699, 0, 0.0749], ["Sr", "4i", 0.4973, 0, 0.2646], ["Te", "2a", 0, 0, 0], ["Te", "4i", 0.3326, 0, 0.6657], ["Se", "4i", 0.334, 0, 0.1679], ["S", "2c", 0, 0, 0.5]], "relaxed_in": "r²SCAN+rVV10", "starting_structure": "a calculated one from the Alexandria database"}, "ground_state": {"method": "r²SCAN+rVV10", "program": "dft", "energy_above_hull_meV_per_atom": 27, "magnetic_order": "none"}, "notes_on_the_results": {"notes": ["The zone's boundary is listed only where a wave doubles the cell. The softest mode there has 46% of its kinetic energy on Sr, 35% on Te and 20% on Se, and moves the atoms mostly along c.", "The spectrum has no gap wider than 6 cm⁻¹."]}, "run_times": {"this_property": ["r²SCAN+rVV10 single point, 106 runs: from 7 s (12 atoms, 80 k-points) to 65 s (24 atoms, 40 k-points) on 16 vCPUs, summing to 46 min.", "r²SCAN DFPT permittivity and Born charges with their ground state (12 atoms, 36 k-points, further k-points of its own for the field's response): 72 s on 16 vCPUs (AMD EPYC).", "phonopy, phonon spectrum and thermal properties from given force constants (12 atoms): 4 s on 4 vCPUs (AMD EPYC).", "phonopy, phonon density of states from given force constants (12 atoms): 3 s on 4 vCPUs (AMD EPYC).", "phonopy, phonon dispersion from given force constants (12 atoms): 2 s on 4 vCPUs (AMD EPYC).", "Together these used 13 vCPU-hours."]}}